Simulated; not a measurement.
{"formula": "Co3Rh", "space_group": "P6_3/mmc", "property": "Bader charges", "method": {"name": "r²SCAN, with Bader's analysis of the density", "program": "our DFT code", "known_error": "In our tests on over 100 crystals, our DFT code's and VASP's mean charges of an element differed by 0.01 e in the median, and by about 0.3 e at most, in perchlorates, where our DFT code's match a calculation with all the electrons."}, "notes": ["A Bader charge is not an oxidation state: in a salt it's usually smaller, and in an alloy it also counts how the atoms share the space.", "Our own script averages the atoms' charges, and gives any maximum of the density on a bond between two like atoms of a non-metal or metalloid to those atoms.", "Electrons between the atoms, as in an electride, count as an atom's unless the density has a maximum there.", "The remaining notes are on the crystal's structure and ground state.", "r²SCAN puts the magnetic metals Cr, Fe and Co too low in energy beside many of their compounds, so one that has been made can seem unstable, most of all where that element is among its competing phases.", "r²SCAN can give a metal moments that are too large, or that the real one lacks, and can choose the wrong order."], "caution": "The crystal's structure or ground state is in some doubt; see the notes after the results.", "values": {"mean_charges_e": {"Co": 0.18, "Rh": -0.53}, "mean_basin_volumes_Å3": {"Co": 10.5, "Rh": 15.1}}, "structure": {"cell": {"a": 5.128, "c": 4.087}, "sites": [["Co", "6h", 0.8391, 0.6782, 0.25], ["Rh", "2c", "1/3", "2/3", 0.25]], "relaxed_in": "r²SCAN", "starting_structure": "a calculated one from the Open Quantum Materials Database"}, "ground_state": {"method": "r²SCAN", "program": "our DFT code", "energy_above_hull_meV_per_atom": 19, "magnetic_order": "ferromagnetic"}, "notes_on_the_results": {"notes": ["The remaining notes are on the crystal's structure and ground state.", "The ground state leaves out spin–orbit coupling, which is strong on Rh, and can change or remove the moments, and with them the order and any gap."]}, "run_times": {"this_property": ["Our DFT code, r²SCAN single point with Bader charges (8 atoms, 1,200 k-points, spin-polarised): 67 s on 4 vCPUs (AMD EPYC)."]}}